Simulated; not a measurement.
{"formula": "Ba2In3Al4Sn", "space_group": "P-4m2", "property": "orbital make-up of the electronic states", "method": {"name": "r²SCAN, with Löwdin's projections of the states", "program": "our DFT code", "known_error": "In our tests on 61 crystals, our DFT code and VASP agreed within 0.05 eV on a centre and 1 point on a share nine times in ten, but another choice of orbitals often changes a share by 10 to 60% of itself, and typically moves a centre by 0.1 eV, or by 0.3 for an early metal's d and 0.7 for a metal's p."}, "notes": ["Our DFT code projects the states on free atoms' orbitals, made orthogonal by Löwdin's method, and our own script averages over energy, so counts and shares are approximate.", "A shell's centre is the mean energy of the middle 80% of its filled states, over all its element's atoms, and its marks are the means around their 10% and 90% points. Its count includes its share of the bonds, so a formally empty shell has one too.", "Energies are from the Fermi level, and states are counted down to −17 eV. A shell may have gaps between its marks, so its centre is a mean and needn't be a level. Weight in a distant band can pull a mark far out, and the centre too.", "Densities of states are of both spins, and are converged to about 5%, except beside narrow peaks and in dips. Those at the Fermi level are averaged over about 0.1 eV, so beside a steep edge they take in its tail.", "The rest of the states lies in shells that aren't named, such as most elements' outer s, or in no orbital, as between the atoms. Most metals' empty p shells aren't projected on, so their neighbours' counts and shares take in part of that weight.", "The empty d shell of Ba is projected on for the shares, and not for the counts.", "The d shell of Ba is wide enough to take in part of the neighbours' states, so its weight at the Fermi level can be too high.", "These states are calculated without spin–orbit coupling, which would split Ba 5p, In 5p and Sn 5p."], "values": {"filled_shells": {"Ba 5p": {"electrons_per_atom": 6.0, "centre_eV": -14.17, "lower_mark_eV": -14.3, "upper_mark_eV": -13.6}, "In 5s": {"electrons_per_atom": 1.1, "centre_eV": -6.08, "lower_mark_eV": -8.5, "upper_mark_eV": -2.4}, "In 5p": {"electrons_per_atom": 2.5, "centre_eV": -2.92, "lower_mark_eV": -7.2, "upper_mark_eV": -0.8}, "Al 3p": {"electrons_per_atom": 2.2, "centre_eV": -3.21, "lower_mark_eV": -8.1, "upper_mark_eV": -0.8}, "Sn 5s": {"electrons_per_atom": 1.4, "centre_eV": -7.41, "lower_mark_eV": -9.7, "upper_mark_eV": -2.1}, "Sn 5p": {"electrons_per_atom": 2.8, "centre_eV": -3.26, "lower_mark_eV": -7.0, "upper_mark_eV": -1.0}}, "states_at_the_fermi_level_per_eV_per_atom": 0.23, "mean_states_per_eV_per_atom_in_ranges_from_the_fermi_level": {"−1.5 to 0 eV": 0.36, "−0.3 to 0 eV": 0.26, "0 to 0.3 eV": 0.24, "0 to 1.5 eV": 0.46}, "shares_at_the_fermi_level_percent": {"Al 3p": 30, "In 5p": 23, "Ba 5d": 16, "Sn 5p": 9, "In 5s": 4, "Sn 5s": 3, "the rest": 14}, "states_at_the_fermi_level_per_eV_per_atom_of_its_element": {"Ba 5d": 0.19, "In 5s": 0.033, "In 5p": 0.18, "Al 3p": 0.17, "Sn 5s": 0.079, "Sn 5p": 0.2}}, "structure": {"cell": {"a": 4.859, "c": 11.403}, "sites": [["Ba", "2g", 0, 0.5, 0.2528], ["In", "1a", 0, 0, 0], ["In", "2g", 0, 0.5, 0.6292], ["Al", "1c", 0.5, 0.5, 0.5], ["Al", "1d", 0, 0, 0.5], ["Al", "2g", 0, 0.5, 0.8695], ["Sn", "1b", 0.5, 0.5, 0]], "relaxed_in": "r²SCAN", "starting_structure": "a calculated one from the Alexandria database"}, "ground_state": {"method": "r²SCAN", "program": "our DFT code", "energy_above_hull_meV_per_atom": 42, "magnetic_order": "none"}, "notes_on_the_results": {"notes": ["Within 1.5 eV of the Fermi level the density of states, per eV and atom and averaged over about 0.1 eV, is highest (0.72) at +1.05 eV. Within 1.5 eV of the Fermi level it is lowest (0.23) at the Fermi level."]}, "run_times": {"this_property": ["Our DFT code, r²SCAN single point with density of states, 2 runs (10 atoms, 147 k-points, 1,176-point k-mesh for the density of states): 32 to 35 s each on 16 vCPUs (AMD EPYC).", "Of these, the runs added for the analysis of the shells (methods run: r²SCAN) used 8.5 vCPU-minutes.", "Of these, the runs added for the analysis of the Fermi level (methods run: r²SCAN) used 9.3 vCPU-minutes.", "A calculation may also rest on runs that weren't added for it."]}}